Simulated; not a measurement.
{"formula": "CaSc2", "space_group": "P4/nmm", "property": "orbital make-up of the electronic states", "method": {"name": "r²SCAN, with Löwdin's projections of the states", "program": "our DFT code", "known_error": "In our tests on 61 crystals, our DFT code and VASP agreed within 0.05 eV on a centre and 1 point on a share nine times in ten, but another choice of orbitals often changes a share by 10 to 60% of itself, and typically moves a centre by 0.1 eV, or by 0.3 for an early metal's d and 0.7 for a metal's p."}, "notes": ["Our DFT code projects the states on free atoms' orbitals, made orthogonal by Löwdin's method, and our own script averages over energy, so counts and shares are approximate.", "A shell's centre is the mean energy of the middle 80% of its filled states, over all its element's atoms, and its marks are the means around their 10% and 90% points. Its count includes its share of the bonds, so a formally empty shell has one too.", "Energies are from the Fermi level, and states are counted down to −17 eV. A shell may have gaps between its marks, so its centre is a mean and needn't be a level. Weight in a distant band can pull a mark far out, and the centre too.", "Densities of states are of both spins, and are converged to about 5%, except beside narrow peaks and in dips. Those at the Fermi level are averaged over about 0.1 eV, so beside a steep edge they take in its tail.", "The rest of the states lies in shells that aren't named, such as most elements' outer s, or in no orbital, as between the atoms. Most metals' empty p shells aren't projected on, so their neighbours' counts and shares take in part of that weight.", "The empty d shell of Ca is projected on for the shares, and not for the counts.", "The d shells of Ca and Sc are wide enough to take in part of the neighbours' states, so their weight in the filled states and at the Fermi level can be too high."], "caution": "The crystal's structure or ground state is in some doubt; see the notes after the results.", "structure": {"origin_choice": 2, "cell": {"a": 3.734, "c": 13.104}, "sites": [["Ca", "2c", 0.25, 0.25, 0.1141], ["Sc", "2c", 0.25, 0.25, 0.4358], ["Sc", "2c", 0.25, 0.25, 0.6972]], "relaxed_in": "r²SCAN", "starting_structure": "a calculated one from the Alexandria database"}, "values": {"filled_shells": {"Sc 3d": {"electrons_per_atom": 1.9, "centre_eV": -0.79, "lower_mark_eV": -1.8, "upper_mark_eV": -0.2}}, "states_at_the_fermi_level_per_eV_per_atom": 0.97, "mean_states_per_eV_per_atom_in_ranges_from_the_fermi_level": {"−1.5 to 0 eV": 1.09, "−0.3 to 0 eV": 1.62, "0 to 0.3 eV": 1.11, "0 to 1.5 eV": 1.77}, "shares_at_the_fermi_level_percent": {"Sc 3d": 67, "Ca 3d": 16, "the rest": 17}, "states_at_the_fermi_level_per_eV_per_atom_of_its_element": {"Ca 3d": 0.46, "Sc 3d": 0.97}}, "ground_state": {"method": "r²SCAN", "program": "our DFT code", "energy_above_hull_meV_per_atom": 111, "magnetic_order": "ferromagnetic"}, "notes_on_the_results": {"notes": ["Within 1.5 eV of the Fermi level the density of states, per eV and atom and averaged over about 0.1 eV, is highest (2.17) at +0.80 eV. Within 1.5 eV of the Fermi level it is lowest (0.69) at the lower end of that range.", "The remaining notes are on the crystal's structure and ground state.", "DFT often gives a metal weak moments that the real one lacks, so this one's may not be real."]}, "run_times": {"this_property": ["Our DFT code, r²SCAN single point with density of states, 2 runs (6 atoms, 300 k-points, 1,620-point k-mesh for the density of states, spin-polarised): 13 s each on 16 vCPUs (AMD EPYC).", "Of these, the runs added for the analysis of the shells (methods run: r²SCAN) used 3.5 vCPU-minutes.", "Of these, the runs added for the analysis of the Fermi level (methods run: r²SCAN) used 3.5 vCPU-minutes.", "A calculation may also rest on runs that weren't added for it."]}}